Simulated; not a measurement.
{"formula": "SrCeAlS4", "space_group": "P2_1/m", "property": "refractive index and optical absorption", "method": {"name": "r²SCAN by independent particles, moved to HSE06's gap, without excitons, local fields, phonons or spin–orbit coupling", "program": "dft", "known_error": "We have no test on magnets, and in our tests on 54 other crystals with direct gaps over 1.2 eV, it missed the refractive index measured below the gap by 3% on average."}, "notes": ["Spin–orbit coupling, which is left out, splits a partly filled f shell, and may change the gap and this spectrum markedly.", "The onsets share the error of HSE06's gap. We have no test on such magnets, and in our tests on 44 magnetic insulators of 3d metals HSE06 missed the measured gap by 0.7 eV on average.", "The remaining notes are on the crystal's structure and ground state.", "r²SCAN leaves the 4f electron of trivalent Ce at the Fermi level, which can make an insulator a metal. A partly filled 4f shell has several states in r²SCAN, and a calculation can end in one that is up to 0.1 eV per atom above the lowest.", "r²SCAN can choose the wrong magnetic order, or give one to a crystal that really has none."], "caution": "Some of these results are doubtful; see the notes after them.", "structure": {"cell": {"a": 6.645, "b": 6.638, "c": 8.146, "beta": 107.46}, "sites": [["Sr", "2e", 0.2394, 0.25, 0.4351], ["Ce", "2e", 0.2756, 0.25, 0.9458], ["Al", "2e", 0.7334, 0.25, 0.809], ["S", "2e", 0.9261, 0.25, 0.0849], ["S", "2e", 0.9329, 0.25, 0.6342], ["S", "4f", 0.4974, 0.0038, 0.243]], "relaxed_in": "r²SCAN", "starting_structure": "a calculated one from the Alexandria database"}, "values": {"refractive_index_at_long_wavelengths": 2.13, "electronic_permittivity": 4.52, "refractive_index_at_589_nm": 2.19, "refractive_index_at_589_nm_by_polarisation": {"at 14° from b": 2.17, "at 48° from c": 2.19, "at 29° from a": 2.21}, "birefringence_at_long_wavelengths": 0.039, "birefringence_at_589_nm": 0.035, "abbe_number": 24, "onset_of_direct_absorption_at_1_per_μm_eV": 2.92, "onset_above_band_gap_eV": 0.31, "onset_of_direct_absorption_at_10_per_μm_eV": 4.87, "direct_absorption_at_589_nm_per_μm": 0, "efficiency_of_an_ideal_solar_cell_0.5_μm_thick_by_direct_absorption_percent": 2.7}, "ground_state": {"method": "r²SCAN", "program": "dft", "energy_above_hull_meV_per_atom": 31, "magnetic_order": "antiferromagnetic"}, "notes_on_the_results": {"notes": ["Every transition is moved up by 1.92 eV, which makes the least direct gap 2.92 eV, as in HSE06. The band gap in HSE06 is 2.62 eV, and without phonons nothing is absorbed between the two.", "The transition across r²SCAN's least direct gap is weak: its Kane energy 2|p|²/m is 0.01 eV, as a mean over polarisations. That is summed over the 2 transitions within about 0.03 eV of the lowest. The first transition at that point whose mean Kane energy is 1 eV or more lies 2.63 eV higher.", "Some polarisation reaches 1 per μm at 2.92 eV, and at 4.07 eV all of them do, a spread of 1.15 eV. The first polarisation lies at 33° from b and the last at 14° from c, 58° apart. In between, the strongest absorption falls back to 0.79 per μm, at 3.12 eV.", "Up to 10 eV, the mean ε₂, smoothed by 0.1 eV, has a peak of 8.5 at 8.4 eV.", "Sunlight (AM1.5G) offers 4.9 mA/cm² above the band gap of 2.62 eV, of which a film 500 nm thick on a mirror, with no reflection at its front, absorbs 1.3 by direct transitions. With only the radiative loss of a perfect absorber with that gap, a film's efficiency would be 2.7%. That is as uncertain as the absorption near the edge.", "The shift exceeds the gap that it corrects, so the strength of the absorption near the edge is uncertain. Where that absorption is strong, the index is uncertain too, even at long wavelengths. In a magnet one shift for all transitions is crude, and those within an ion's own shell, which colour many such crystals, are missing. r²SCAN misplaces the f levels of Ce, so the transitions from or to them are unreliable.", "The remaining notes are on the crystal's structure and ground state.", "Beside the open 4f shell of trivalent Ce, the gap in r²SCAN usually opens at the 4f levels, and one of this size was typically a third of HSE06's in our tests."]}, "run_times": {"this_property": ["HSE06 single point with band energies (28 atoms, 12 k-points, bands at 4 k-points, spin-polarised): 55 min on 32 vCPUs (Intel Xeon).", "r²SCAN single point with independent-particle optics, with its SCF unconverged (28 atoms, 63 k-points, 193 empty bands, spin-polarised): 9.7 min on 16 vCPUs (Intel Xeon).", "r²SCAN single point with independent-particle optics (28 atoms, 63 k-points, 193 empty bands, k·p interpolation between the k-points, spin-polarised): 44 min on 32 vCPUs (Intel Xeon).", "r²SCAN single point with independent-particle optics (28 atoms, 63 k-points, 1 k-point for the optics, 110 empty bands, spin-polarised): 17 min on 16 vCPUs (Intel Xeon).", "Together these used 60 vCPU-hours."]}}